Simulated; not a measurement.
{"formula": "Sr2CoPtO6", "space_group": "P2_1/c", "property": "relaxed structure and formation energy", "method": {"name": "r²SCAN+U (U = 2.3 eV on Co)", "program": "our DFT code", "known_error": "On oxides and halides with a U in our tests, it missed measured formation enthalpies by 0.03 eV per atom and volumes by 1% on average. Its competing phases and elements may have used any of our builds. Put on one zero, their energies agreed within 0.13 meV per atom in nine of ten, but about one magnetic run in fifty ended in another state."}, "notes": ["A learned potential took the relaxation's first steps, and DFT finished it. No distortion of lower symmetry was looked for, except any that an order of spins or orbitals brings, so the crystal may be unstable against one.", "The values with spin–orbit coupling rest on a further run, with no atom moved and the spins started along c. All the others leave it out. In our tests on six compounds, our DFT code and VASP differed by 0.01 eV per atom on average in the coupling's effect on the formation energy.", "The hull is built from a list of measured and predicted phases of these elements, in the same method. Most of those were relaxed by a learned potential and then loosely by DFT, which in a few left the potential's cell as it was.", "The energies of the metals with a U, and of O₂, F₂ and Cl₂, each have a shift that is fitted to measured formation enthalpies.", "The states at the Fermi level are averaged over about 0.1 eV.", "A label such as O1 counts that element's sites, in the structure's order.", "The formation energy is relative to fcc Sr (ferromagnetic in r²SCAN, unlike the real metal; the moments lower that metal by about 8 meV per Sr atom), Co's fitted energy, fcc Pt and O₂'s fitted energy.", "Our list of phases has no other structure of this formula, so none was compared.", "The magnetic orders were compared without spin–orbit coupling, which is strong on Pt, and can change which is lowest.", "r²SCAN+U can choose the wrong magnetic order, or give one to a crystal that really has none."], "caution": "Some of these results are doubtful; see the notes after them.", "values": {"formation_energy_eV_per_atom": -1.854, "energy_above_hull_meV_per_atom": 26, "band_gap_eV": 0.0, "states_at_fermi_level_per_eV_per_atom": 0.38, "unenhanced_sommerfeld_coefficient_mJ_per_K2_per_mol_of_atoms": 0.91, "density_g_per_cm3": 7.19, "volume_Å3_per_atom": 12.13, "magnetic_order": "ferromagnetic", "kind_of_order_is_decided_in_this_method": false, "net_moment_μB_per_formula_unit": 5.0, "formation_energy_with_spin_orbit_eV_per_atom": -1.87, "band_gap_with_spin_orbit_eV": 0.0, "states_at_fermi_level_with_spin_orbit_per_eV_per_atom": 0.46, "dimensions_of_bonding": 3, "is_polar": false, "nearest_neighbours_Å": {"Co–O": 1.9, "Pt–O": 1.98, "Sr–O": 2.52}, "neighbours": {"Sr": "12 O at 2.52 to 3.15 Å [distorted SrO₁₂ cuboctahedron]", "Co": "6 O (2 at 1.90 and 4 at 2.04 Å) [CoO₆ octahedron]", "Pt": "6 O at 1.98 Å [PtO₆ octahedron]", "O1": "1 Co at 1.90 Å, 1 Pt at 1.98 Å (Co–O–Pt 163°) and 4 Sr at 2.54 to 3.10 Å", "O2": "1 Pt at 1.98 Å, 1 Co at 2.04 Å (Pt–O–Co 163°) and 4 Sr (1 at 2.52, 2 at 2.73 and 1 at 3.12 Å)", "O3": "1 Pt at 1.98 Å, 1 Co at 2.04 Å (Pt–O–Co 162°) and 4 Sr (3 at 2.52 to 2.72 and 1 at 3.15 Å)"}, "shortest_distances_of_other_pairs_Å": {"Sr–Co": 3.3, "Sr–Pt": 3.3, "Co–Pt": 3.84, "Sr–Sr": 3.84}, "lowest_mixture_of_other_formulas": [{"formula": "Sr6Co5O15", "space_group": "R3", "share_of_atoms": 0.52, "formation_energy_eV_per_atom": -2.112, "structure_is_from": "the Materials Project"}, {"formula": "Sr2Pt3O9", "space_group": "I23", "share_of_atoms": 0.28, "formation_energy_eV_per_atom": -1.499, "structure_is_by_analogy": true}, {"formula": "SrPtO3", "space_group": "Cmcm", "share_of_atoms": 0.2, "formation_energy_eV_per_atom": -1.81, "structure_is_by_analogy": true}], "energy_above_that_mixture_meV_per_atom": 26}, "structure": {"cell": {"a": 5.638, "b": 5.606, "c": 9.494, "beta": 126.03}, "sites": [["Sr", "4e", 0.2512, 0.021, 0.7499], ["Co", "2a", 0, 0, 0], ["Pt", "2d", 0.5, 0, 0.5], ["O", "4e", 0.1939, 0.0057, 0.2451], ["O", "4e", 0.2538, 0.7192, 0.027], ["O", "4e", 0.3098, 0.2253, 0.0277]], "relaxed_in": "r²SCAN+U (U = 2.3 eV on Co)", "before_relaxation": {"source": "a calculated one from the Alexandria database", "space_group": "P2_1/c", "cell": {"a": 5.682, "b": 5.69, "c": 9.599, "beta": 125.94}, "sites": [["Sr", "4e", 0.2525, 0.0302, 0.7498], ["Co", "2a", 0, 0, 0], ["Pt", "2d", 0.5, 0, 0.5], ["O", "4e", 0.1886, 0.0086, 0.2444], ["O", "4e", 0.246, 0.711, 0.0293], ["O", "4e", 0.3202, 0.2159, 0.0298]]}}, "notes_on_the_results": {"notes": ["Through its 12 O, Sr shares faces with 6 Sr, 4 Co and 4 Pt, and corners with 12 Sr. Through its 6 O, Co shares faces with 8 Sr, and corners with 6 Pt. Through its 6 O, Pt shares faces with 8 Sr, and corners with 6 Co.", "Occupations of the d shells' natural orbitals, out of 1 for each spin, with U = 2.3 eV on Co: Co, majority 1.00 × 3, 0.98 × 2 and minority 0.99, 0.35, 0.25, 0.21, 0.18.", "The electrons with a U may settle in several states, and this is the lowest that a search found in this cell.", "The crystal comes out as a metal with its U, which suits insulators: a U favours moments, and an order of charges or orbitals that would open a gap can be missed."]}, "run_times": {"relaxation_and_ground_state": ["The learned potential PET-OMat, first guess at the structure, which DFT may not use (20 atoms): 12 s on 4 vCPUs (AMD EPYC).", "Our DFT code, r²SCAN+U single point, 5 runs (20 atoms, spin-polarised): from 13 s (24 k-points, light settings) to 28 s (36 k-points) on 4 vCPUs (AMD EPYC), summing to 1.7 min.", "Our DFT code, r²SCAN+U single point, 23 runs: from 9 s (20 atoms, 120 k-points, light settings) to 2.3 min (40 atoms, 224 k-points, spin-polarised) on 16 vCPUs (AMD EPYC), summing to 14 min.", "Our DFT code, r²SCAN+U search for the lowest filling of the orbitals, 2 runs (20 atoms, 12 k-points, spin-polarised, light settings): 26 s to 7.1 min each on 4 vCPUs (AMD EPYC).", "Our DFT code, r²SCAN+U relaxation, 11 runs (spin-polarised): from 40 s (20 atoms, 150 k-points, 7 steps) to 2.9 min (40 atoms, 224 k-points, 3 steps) on 16 vCPUs (AMD EPYC), summing to 22 min.", "Our DFT code, r²SCAN+U single point, 3 runs (spin-polarised, light settings): from 25 s (20 atoms, 120 k-points) to 4.0 min (40 atoms, 60 k-points) on 16 vCPUs (AMD EPYC), summing to 5.0 min.", "Our DFT code, r²SCAN+U single point with band energies, 3 runs (20 atoms, 448 k-points, spin-polarised): from 39 s (bands at 10 k-points) to 72 s (bands at 272 k-points) on 16 vCPUs (AMD EPYC), summing to 2.6 min.", "Our DFT code, r²SCAN+U single point with density of states (20 atoms, 80 k-points, 640-point k-mesh for the density of states, spin-polarised): 27 s on 16 vCPUs (AMD EPYC).", "Our DFT code, r²SCAN+U+SOC single point with density of states (20 atoms, 80 k-points, 640-point k-mesh for the density of states): 2.1 min on 16 vCPUs (AMD EPYC).", "Together these used 13 vCPU-hours."]}}